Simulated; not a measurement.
{"title": "Cl₂ breaking its Cl–Cl bond, on bare monoclinic HfO₂(-111)", "sort": "an etchant's dissociation", "process": "chemical etching, by neutral molecules or atoms in a vacuum, with no ions, light or solvent", "equation": "the surface + Cl₂(g) → Cl (on 1 Hf and 1 O) + Cl (on 1 Hf), with the surface's Hf91–O101 parted", "notation": "A star marks an atom that is bound to the rest of the solid, a dot a dangling bond, and (g) one molecule or atom in the gas.", "surface": "bare monoclinic HfO₂(-111).", "molecules": ["Cl₂, chlorine"], "series": [{"series": "A molecule breaks one of its bonds on a bare surface (the surface: bare monoclinic HfO₂(-111))", "what_changes": "the etchant", "here": "Cl₂"}, {"series": "A molecule breaks one of its bonds on a bare surface (the etchant: Cl₂)", "what_changes": "the surface and its site", "here": "bare monoclinic HfO₂(-111)"}], "method": {"slab": "The slab was cut from the bulk crystal, with 3 trilayers, of which the lowest is held. Its back is bare and relaxed. For this record DFT relaxed all but the 36 held atoms of the slab's 108 (Hf₃₆O₇₂), in a periodic cell of 11.87 by 12.09 Å at 114° (1.31 nm²) that is 25 Å high.", "dft": "Plane-wave PAW DFT, with a cutoff of 540 eV (around which the plane waves fade out), the Γ point alone, Gaussian smearing of 0.01 eV and a dipole correction. Each gas is one molecule in a box, at the same cutoff. Structures were converged on r²SCAN+rVV10's own forces, to 0.03 eV/Å unless a doubt says otherwise, by our optimiser, in which a learned potential only chooses the next point. Each energy is then a single point with a search for lower electronic states, magnetic ones included. The values in HSE06-D3(BJ), rev-vdW-DF2, RPBE and ωB97M-V are such single points on r²SCAN+rVV10's structures, and not those methods' own minima or saddles. RPBE has no dispersion term, so can put a state that dispersion binds, as it does a large adsorbed molecule, far too high.", "search": "Paths were searched with the potential PET-MAD (PET-MAD-S 1.6, learned from r²SCAN without spin), with D3(BJ) added. From 15 choices of reacting atoms it relaxed 112 poses with the bonds half made, tried to climb from 20 of them to saddles, and drove the bonds from 10 other starts, and found 16 paths, repeats included. 9 of the lowest paths were then tried in DFT. The record gives one that runs downhill from the gas if there is one, and otherwise the lowest, preferring those without side reactions. Each saddle has a negative curvature in DFT, and was followed down on both sides. A lower path, or another reaction altogether, may exist. Any barrier between the gas and the path's start wasn't searched for in DFT. Beside those counts, a second search from 40 new starts, with another learned potential, offered DFT two further paths. The lowest product was sought from poses of the whole gas, and then by 658 relaxations in another learned potential, with the fragments set down at random sites or as in like cases' products. DFT relaxed 2 of the forms that those searches gave. The times that are listed leave out those searches' runs on the potentials.", "zero_point_terms": "They are harmonic, from the vibrations of 11 atoms at and around the reacting bonds, with all the others held.", "warnings": "The optimiser's points go through the program's interface for dynamics, which can warn of a trajectory's energy whenever the search jumps to an unrelated structure. A real change of electronic state at a given structure shows against its single point, and is then listed as a doubt."}, "known_errors": ["This sort of step hasn't been checked against measurements. Where 17 saddles from the same search were set against experiments, mostly for small molecules on silicon and metals, r²SCAN+rVV10's energy from the gas was off by 0.38 eV on average (70% of their mean size), and too low in 16.", "In a random 44 steps with a whole barrier, a harder search from another seed moved that by a mean 0.04 eV (3%), and lowered no highest saddle by over 0.05 eV, but in two it found only a barrier 0.3 or 0.5 eV (5 or 48%) higher. Of eight with a partial or stray path, it lowered one by 1.05 eV (75% of those barriers' mean). Of 11 with no barrier, it gave a saddle in one. ", "Energies are electronic ones, extrapolated to no smearing, with no zero-point, thermal or entropy terms and no spin–orbit coupling. They hold for this slab and coverage, and the slab's size wasn't varied for this case.", "The usual search tries only some starts, at nearby pairs of sites, so for a dissociation it can miss a much easier route, such as an attack from another side or by a farther atom."], "doubts": ["Some of these results are doubtful; see the notes after them."], "reacting_bonds": {"mechanism_searched": "One Cl–Cl bond parts. The halves were drawn towards open atoms of the surface, but are free to end anywhere, or to part further.", "site_and_mechanism": "with Cl drawn to Hf and Cl to O", "bonds_to_break": ["Cl109–Cl110"], "pairs_that_the_search_drew_together": ["Hf91–Cl109", "O101–Cl110"]}, "outcome": "One saddle was found on the path. The lowest product found is Cl (on 1 O) + Cl (on 2 Hf).", "values": [{"quantity": "barrier, for a later part of the step", "definition": "The energy of the saddle less that of the adsorbed complex.", "eV": {"r²SCAN+rVV10": 0.16, "HSE06-D3(BJ)": 0.13, "rev-vdW-DF2": 0.32, "RPBE": 0.55, "ωB97M-V": 0.18}, "agreement": "The slab's 4 methods with dispersion span 0.19 eV, or 119% of r²SCAN+rVV10's value.", "zero_point_term_to_add_eV": {"r²SCAN+rVV10": 0.01}}, {"quantity": "saddle's energy from the gas, for a later part of the step", "definition": "The energy of the saddle less that of the reactants apart. It's negative where the saddle lies below the gas's level.", "eV": {"r²SCAN+rVV10": -0.61, "HSE06-D3(BJ)": -0.53, "rev-vdW-DF2": -0.34, "RPBE": 0.56, "ωB97M-V": -0.32}, "agreement": "The slab's 4 methods with dispersion agree on the sign, and span 0.29 eV, or 48% of r²SCAN+rVV10's value. RPBE, without dispersion, has the opposite sign to r²SCAN+rVV10.", "zero_point_term_to_add_eV": {"r²SCAN+rVV10": 0.04}}, {"quantity": "reverse barrier, for a part of the step", "definition": "The energy of the saddle less that of the path's end.", "eV": {"r²SCAN+rVV10": 0.43, "HSE06-D3(BJ)": 0.46, "rev-vdW-DF2": 0.34, "RPBE": 0.3, "ωB97M-V": 0.57}, "agreement": "The slab's 4 methods with dispersion span 0.23 eV, or 53% of r²SCAN+rVV10's value.", "zero_point_term_to_add_eV": {"r²SCAN+rVV10": 0.0}}, {"quantity": "adsorption energy", "definition": "The energy of the adsorbed complex less that of the reactants apart. It's negative where the gas binds, before it reacts. Only places near the reacting sites were searched.", "eV": {"r²SCAN+rVV10": -0.76, "HSE06-D3(BJ)": -0.66, "rev-vdW-DF2": -0.66, "RPBE": 0.01, "ωB97M-V": -0.5}, "agreement": "The slab's 4 methods with dispersion agree on the sign, and span 0.26 eV, or 34% of r²SCAN+rVV10's value.", "zero_point_term_to_add_eV": {"r²SCAN+rVV10": 0.03}}, {"quantity": "reaction energy", "definition": "The energy of the path's end less that of the reactants apart. It's negative where the step releases energy. The product is the minimum in which this path ends, and may not be the lowest.", "eV": {"r²SCAN+rVV10": -1.04, "HSE06-D3(BJ)": -0.99, "rev-vdW-DF2": -0.68, "RPBE": 0.26, "ωB97M-V": -0.89}, "agreement": "The slab's 4 methods with dispersion agree on the sign, and span 0.36 eV, or 35% of r²SCAN+rVV10's value. RPBE, without dispersion, has the opposite sign to r²SCAN+rVV10.", "zero_point_term_to_add_eV": {"r²SCAN+rVV10": 0.04}}, {"quantity": "reaction energy to the lowest product found", "definition": "The energy of the same bond's splitting, to the lowest product of a separate search over sites and conformers, which a learned potential proposed and DFT relaxed. No path to that product was calculated. This case's series take this value. In it Cl109 is bonded to Hf90 and Hf97; Cl110 is bonded to O107.", "eV": {"r²SCAN+rVV10": -1.53, "HSE06-D3(BJ)": -1.52, "rev-vdW-DF2": -1.21, "RPBE": -0.31, "ωB97M-V": -1.58}, "agreement": "The slab's 4 methods with dispersion agree on the sign, and span 0.37 eV, or 24% of r²SCAN+rVV10's value. RPBE, without dispersion, has the same sign as r²SCAN+rVV10."}], "notes": ["In the potential, 2 of the 16 paths that were found reached the product with no saddle."], "states": {"about": "All of these are r²SCAN+rVV10's, unless a key names another method. An atom's number is its place in the cell, and a bonded neighbour is any atom within about 1.3 times the sum of the covalent radii, which at a saddle can be a mere contact. Energies count from the surface before the step, with any arriving gas far away. An imaginary wavenumber is from DFT's curvature along a direction that the optimiser's model gave, so its size is a lower limit. A slab's gap and edges are those of the whole thin slab at its k-points, surface states and underside included, so they aren't the material's own. Where a molecule has no bound empty level, its LUMO is a state of its box. The dipole is the whole cell's, and is positive where its positive end is on top.", "in_order": [{"state": "the surface before the step", "is": "a minimum", "bonded_neighbours_Å": {"Hf91": "O70 2.00, O103 2.07, O87 2.10, O94 2.15, O101 2.23, O79 2.23", "O101": "Hf88 2.11, Hf91 2.23, Hf98 2.25"}, "bader_charges_e": {"Hf91": 2.69, "O101": -1.39}, "gap_eV": {"r²SCAN+rVV10": 4.56, "HSE06-D3(BJ)": 5.67}, "band_edges_from_the_vacuum_eV": {"r²SCAN+rVV10": {"highest_filled": -6.86, "lowest_empty": -2.3}, "HSE06-D3(BJ)": {"highest_filled": -7.54, "lowest_empty": -1.87}}, "dipole_e_Å": 0.0}, {"state": "the arriving gas", "is": "a molecule of Cl₂", "lengths_Å": {"Cl109–Cl110": 1.99}, "bonded_neighbours_Å": {"Cl109": "Cl110 1.99", "Cl110": "Cl109 1.99"}, "bader_charges_e": {"Cl109": 0.0, "Cl110": 0.0}, "homo_lumo_gap_eV": {"r²SCAN+rVV10": 3.47, "HSE06-D3(BJ)": 4.75}}, {"state": "the adsorbed complex", "is": "a minimum off the path, the lowest that was found with the gas whole, which may lie at another site", "energy_eV": -0.76, "lengths_Å": {"Cl109–Cl110": 2.07, "Cl109–Hf90": 2.65, "Cl109–O100": 2.43}, "bonded_neighbours_Å": {"Hf90": "O95 2.04, O76 2.10, O81 2.11, O69 2.11, O85 2.13, O100 2.18, Cl109 2.65", "O100": "Hf90 2.18, Hf93 2.22, Hf97 2.28", "Cl109": "Cl110 2.07, Hf90 2.65", "Cl110": "Cl109 2.07"}, "bader_charges_e": {"Hf90": 2.69, "O100": -1.29, "Cl109": -0.04, "Cl110": -0.08, "sum over the atoms from the gas": -0.11}, "gap_eV": {"r²SCAN+rVV10": 2.16, "HSE06-D3(BJ)": 3.3}, "dipole_e_Å": 0.05, "other_bonds_since_the_reactants": "Hf90–Cl109 formed"}, {"state": "the path's start", "is": "a minimum", "energy_eV": -0.74, "lengths_Å": {"Cl109–Cl110": 2.34, "Hf91–Cl109": 2.81, "O101–Cl110": 1.88}, "other_bonds_since_the_reactants": "Hf91–Cl110 formed, and Hf91–O101 parted"}, {"state": "the saddle", "is": "a saddle", "energy_eV": -0.61, "lengths_Å": {"Cl109–Cl110": 2.74, "Hf91–Cl109": 2.72, "O101–Cl110": 1.74}, "imaginary_wavenumber_per_cm": 85, "bonded_neighbours_Å": {"Hf91": "O94 2.00, O103 2.05, O70 2.06, O87 2.08, O79 2.22, Cl110 2.61, Cl109 2.72", "O101": "Cl110 1.74, Hf88 2.18, Hf98 2.28", "Cl109": "Hf91 2.72", "Cl110": "O101 1.74, Hf91 2.61"}, "bader_charges_e": {"Hf91": 2.65, "O101": -0.97, "Cl109": -0.64, "Cl110": 0.14, "sum over the atoms from the gas": -0.5}, "gap_eV": {"r²SCAN+rVV10": 3.12, "HSE06-D3(BJ)": 4.32}, "dipole_e_Å": -0.28, "other_bonds_since_the_reactants": "Hf91–O101 parted"}, {"state": "the path's end", "is": "a minimum", "energy_eV": -1.04, "lengths_Å": {"Cl109–Cl110": 4.22, "Hf91–Cl109": 4.0, "O101–Cl110": 1.69}, "bonded_neighbours_Å": {"Hf91": "O70 1.97, O94 2.00, O87 2.01, O103 2.08, O79 2.20, Cl110 2.76", "O101": "Cl110 1.69, Hf88 2.20, Hf98 2.31", "Cl109": "Hf89 2.50", "Cl110": "O101 1.69, Hf91 2.76"}, "bader_charges_e": {"Hf91": 2.64, "O101": -0.92, "Cl109": -0.72, "Cl110": 0.17, "sum over the atoms from the gas": -0.55}, "gap_eV": {"r²SCAN+rVV10": 2.63, "HSE06-D3(BJ)": 3.93}, "dipole_e_Å": -0.13, "other_bonds_since_the_reactants": "Hf89–Cl109 and Hf91–Cl110 formed, and Hf91–O101 parted"}]}, "structures": {"about": "Positions in Å of the reacting groups and the atoms that hold them, with the vacuum along +z. The minima and saddles are r²SCAN+rVV10's. The slab is periodic in its plane, so two bonded atoms may be printed a cell apart.", "the path's start": "O70 4.52 2.85 11.66; O79 2.61 3.79 13.01; O87 6.49 3.73 13.64; Hf88 1.90 5.76 13.38; Hf89 7.64 2.00 13.30; Hf91 4.55 2.94 13.73; O94 5.72 1.31 13.62; Hf98 5.06 7.30 13.87; O101 3.48 6.04 14.75; O103 3.24 1.49 14.30; Cl109 5.21 2.62 16.44; Cl110 4.14 4.56 15.70", "the saddle": "O70 4.49 2.87 11.60; O79 2.61 3.78 13.02; O87 6.44 3.77 13.41; Hf88 1.89 5.73 13.37; Hf89 7.59 2.00 13.34; Hf91 4.56 2.92 13.66; O94 5.65 1.26 13.35; Hf98 5.10 7.32 13.85; O101 3.53 5.96 14.78; O103 3.25 1.48 14.33; Cl109 5.87 2.46 16.00; Cl110 4.22 4.61 15.63", "the path's end": "O70 4.43 2.74 11.59; O79 2.60 3.81 12.96; O87 6.36 3.85 13.27; Hf88 1.88 5.76 13.31; Hf89 7.69 2.05 13.45; Hf91 4.56 3.00 13.54; O94 5.74 1.41 13.78; Hf98 5.15 7.35 13.83; O101 3.59 5.88 14.68; O103 3.27 1.56 14.32; Cl109 7.92 3.10 15.71; Cl110 3.97 4.60 15.71"}, "notes_on_the_results": {"doubts": ["By the path's start O101 has already moved by over 1 Å, with Hf91–O101 parted. No saddle was located for that, and one may lie higher."]}, "run_times": ["search for the step's paths with the learned potential PET-MAD and D3(BJ) (110 atoms): 2,400 s on 16 vCPUs (AMD EPYC).", "starts for a second search with the learned potential PET-MAD and D3(BJ) (110 atoms): 207 s on 8 vCPUs (Intel Xeon).", "searches for saddles and their ends with a learned potential, and not DFT (110 atoms): 111 s on one shared H100.", "single points on a second search's paths with the learned potential PET-MAD and D3(BJ) (110 atoms): 100 s on 4 vCPUs (AMD EPYC).", "r²SCAN+rVV10 relaxation, with the learned potential PET-MAD choosing the steps, 7 runs (108 to 110 atoms): 38 to 955 s each on 16 vCPUs (AMD EPYC, AMD EPYC 9755, Intel Xeon 6975P-C).", "r²SCAN+rVV10 single point, with a search for lower electronic states, 10 runs (108 to 110 atoms): 95 to 1,568 s each on 16 vCPUs (AMD EPYC, AMD EPYC 9755, Intel Xeon 6975P-C).", "r²SCAN+rVV10 relaxation of a molecule in the DFT code, with the learned potential PET-MAD choosing the steps (2 atoms): 11 s on 8 vCPUs (AMD EPYC).", "r²SCAN+rVV10 single point of a molecule in the DFT code, with a search for lower electronic states (2 atoms): 11 s on 8 vCPUs (AMD EPYC).", "r²SCAN+rVV10 search for saddles and their ends in the DFT code, with the learned potential PET-MAD choosing the steps (110 atoms): 4,969 s on 16 vCPUs (AMD EPYC).", "rev-vdW-DF2 single point, with a search for lower electronic states, 2 runs (108 to 110 atoms): 42 to 92 s each on 16 vCPUs (AMD EPYC, AMD EPYC 9755).", "RPBE single point, with a search for lower electronic states, 2 runs (108 to 110 atoms): 33 to 81 s each on 16 vCPUs (AMD EPYC, AMD EPYC 9755).", "HSE06-D3(BJ) single point, with a search for lower electronic states (110 atoms): 19 s on one H100.", "ωB97M-V single point, with a search for lower electronic states (110 atoms): 49 s on one H100.", "rev-vdW-DF2 single point of a molecule in the DFT code, with a search for lower electronic states (2 atoms): 10 s on 8 vCPUs (AMD EPYC).", "RPBE single point of a molecule in the DFT code, with a search for lower electronic states (2 atoms): 5 s on 8 vCPUs (AMD EPYC).", "HSE06-D3(BJ) single point of a molecule in the DFT code, with a search for lower electronic states (2 atoms): 11 s on 8 vCPUs (AMD EPYC).", "ωB97M-V single point of a molecule in the DFT code, with a search for lower electronic states (2 atoms): 27 s on 8 vCPUs (AMD EPYC).", "HSE06-D3(BJ) single point, with a search for lower electronic states (108 atoms): 18 s on one H200.", "ωB97M-V single point, with a search for lower electronic states (108 atoms): 49 s on one H200.", "rev-vdW-DF2 single points on 3 structures in the DFT code, with a search for lower electronic states (110 atoms): 161 s on 16 vCPUs (AMD EPYC).", "RPBE single points on 3 structures in the DFT code, with a search for lower electronic states (110 atoms): 141 s on 16 vCPUs (AMD EPYC).", "HSE06-D3(BJ) single points on 3 structures in the DFT code, with a search for lower electronic states (110 atoms): 1,622 s on 16 vCPUs (AMD EPYC).", "ωB97M-V single points on 3 structures in the DFT code, with a search for lower electronic states (110 atoms): 5,870 s on 16 vCPUs (AMD EPYC).", "r²SCAN+rVV10 force constants by finite differences in the DFT code, 4 runs (108 to 110 atoms): 601 to 2,328 s each on 16 vCPUs (AMD EPYC, Intel Xeon).", "r²SCAN+rVV10 force constants by finite differences in the DFT code (2 atoms): 37 s on 8 vCPUs (AMD EPYC)."]}